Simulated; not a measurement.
{"formula": "Mg5AlSn4", "space_group": "P4/mmm", "property": "Bader charges", "method": {"name": "r²SCAN, with Bader's analysis of the density", "program": "our DFT code", "known_error": "In our tests on over 100 crystals, our DFT code's and VASP's mean charges of an element differed by 0.01 e in the median, and by about 0.3 e at most, in perchlorates, where our DFT code's match a calculation with all the electrons."}, "notes": ["Sites are numbered by element in the order of the structure's list, and are given only where an element's atoms differ by 0.05 e or more.", "A Bader charge is not an oxidation state: in a salt it's usually smaller, and in an alloy it also counts how the atoms share the space.", "Our own script averages the atoms' charges, and gives any maximum of the density on a bond between two like atoms of a non-metal or metalloid to those atoms.", "Electrons between the atoms, as in an electride, count as an atom's unless the density has a maximum there.", "The values leave out spin–orbit coupling.", "The remaining notes are on the crystal's structure and ground state.", "r²SCAN puts grey tin, the reference for Sn, about 0.1 eV per atom too far below white tin, the metal (against the real difference in Mehl et al., arXiv:2010.07168). So a metal's formation energy can be about 0.1 eV too high for each Sn atom, as our fit to measured intermetallics also finds, with a wide scatter. That changes its energy above the hull only where elemental Sn is a competing phase."], "caution": "The crystal's structure or ground state is in some doubt; see the notes after the results.", "values": {"mean_charges_e": {"Mg": 1.47, "Al": -1.67, "Sn": -1.42}, "charges_of_unlike_sites_e": {"Sn1": -1.46, "Sn2": -1.39}, "mean_basin_volumes_Å3": {"Mg": 7.7, "Al": 35.4, "Sn": 37.9}}, "structure": {"cell": {"a": 3.247, "c": 21.371}, "sites": [["Mg", "1a", 0, 0, 0], ["Mg", "2g", 0, 0, 0.2044], ["Mg", "2g", 0, 0, 0.4098], ["Al", "1d", 0.5, 0.5, 0.5], ["Sn", "2h", 0.5, 0.5, 0.1019], ["Sn", "2h", 0.5, 0.5, 0.3057]], "relaxed_in": "r²SCAN", "starting_structure": "a calculated one from the Alexandria database"}, "ground_state": {"method": "r²SCAN", "program": "our DFT code", "energy_above_hull_meV_per_atom": 148, "magnetic_order": "none"}, "notes_on_the_results": {"notes": ["The remaining notes are on the crystal's structure and ground state.", "The crystal's relaxation moved far from the starting structure."]}, "run_times": {"this_property": ["Our DFT code, r²SCAN single point with Bader charges (10 atoms, 392 k-points): 28 s on 4 vCPUs (Intel Xeon)."]}}